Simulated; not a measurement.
{"material": "amorphous SiO₂/largely crystalline HfO₂ with an oxide layer of Ce, at 3.6×10¹⁴ cations/cm²", "family": "thinner and thicker dipole layers between amorphous silica and largely crystalline hafnia", "design": {"dopant": "Ce", "codopant": null, "share": 50, "cations": 4}, "added_cations_1e14_per_cm2": {"Ce": 3.63}, "method": "Learned potentials made this structure. NEP89 quenched the two films, and PET-MAD relaxed them, and then, with every mass set to 25 u, melted the middle of the stack at 5000 K, held it at 3200 K for 4.5 ps, cooled it to 1400 K in 9 ps and then to 100 K, and relaxed it. r²SCAN at 500 eV (PAW, Γ point, dipole correction) then relaxed it for up to 12 steps, towards 0.12 eV/Å. Atoms tagged 0 stayed where the potentials put them, and those tagged 2 moved as one body. The undoped stacks' and crystalline oxides' values were calculated beforehand in the DFT code, with the same PAW files. A threshold shift is the vacuum step of a blank, which is the same stack with a layer of HfO₂, less this stack's. The blank's layer has as many cations as this one. What HSE06 adds to the blank is taken from a blank with eight. No cell was tested for whether bonds still join the silica to the hafnia.", "check_against_measurements": "At this dose the method failed its check. With La, Al and Y, mean shifts from the blank were 0.165 V off, where predicting no shift gives 0.166, though the three came out in the measured order. From the stack with no layer, which wasn't the check's zero, they were 0.05 V off. The measured values were interpolated or scaled from other doses, and the other elements and quantities are unchecked at this one. No measured shift was compared for Ce.", "limits": "There is no silicon channel, gate metal or fixed charge, and the layer was put at the interface by hand. The potentials have no explicit long-range electrostatics. PET-MAD's energies favour large dipoles more than r²SCAN's do, so it probably exaggerates differences between layers. The slab's free faces can set its gap. The melt's height is fixed by an assumed volume for each oxide, which the added thickness mostly repeats.", "note": "This is one small glass. Its step scatters from glass to glass by 0.6 to 1.2 V, depending on the layer, so only the mean of many is a prediction. A state's shares are as the DFT code divides it among the atoms, and another division would give other shares.", "zero_of_the_shifts": "The blank only adds HfO₂ to HfO₂, which should shift nothing, yet its vacuum step lies 0.21 ± 0.05 V from that of the stack with no layer, for an unknown cause. So the zero of these shifts is unsure by about that much, and those from the blank were mostly more negative than the measured ones.", "threshold_shift_of_all_cells_V": {"mean": -0.343, "standard_error": 0.061, "cells": 125, "mean_from_the_stack_with_no_layer": -0.133}, "left_out_of_the_mean_because": "the gap was under 0.2 eV", "r2SCAN": {"vacuum_step_hafnia_less_silica_eV": -1.031, "slab_gap_eV": 0.047, "highest_filled_state_shares": {"Si": 0.05, "O": 0.92, "Hf": 0.0, "Ce": 0.02}, "lowest_empty_state_shares": {"Si": 0.0, "O": 0.04, "Hf": 0.0, "Ce": 0.96}, "threshold_shift_V": -0.546, "largest_force_left_eV_per_angstrom": 0.088, "dopants": {"Ce": {"effective_coordination_number": 4.32, "oxygen_bond_angstrom": 2.202, "share_of_its_oxygens_on_Si": 0.83, "share_of_its_oxygens_on_Hf": 0.39}}, "Si_O_Si_bridges": 38, "oxygens_on_one_Si": 20, "O_O_bonds": 0}, "structure_from_the_learned_potentials": {"cell_angstrom": [10.5, 10.5, 28.0], "elements": "Si O O O O Si O Si O O O O O O O O Si O O O O Si Si O Si Si Si Si O O O O O O O O O Si O O O Si Si O O O Si O Si Si Si Si O O Si O O O O O O O Si Si O O Si Si O Si O O O O O O O Hf O O O O O O Hf Hf Hf Hf Hf Hf Hf O O Hf Hf Hf Hf Hf Hf Hf Hf Hf Hf O O O O O Hf O O O Hf O O Hf O O O O O O O O O O O O O Hf O O Hf O O O O O Hf O O O O O O Ce O O O O Ce O O O Ce Ce", "tags": "000001100110010111111111100010001000000110111110011101001001010011111110221112121112121112222121111112212212211121221112221222122211222211122112111111111111", "positions_angstrom": [[9.438, 1.567, 7.325], [3.667, 6.087, 7.484], [10.252, 8.343, 5.704], [7.912, 2.169, 7.477], [0.241, 3.894, 8.606], [2.323, 5.674, 14.208], [10.08, 8.776, 17.152], [0.986, 3.529, 7.232], [6.335, 0.138, 7.239], [7.356, 5.123, 10.727], [4.806, 3.399, 11.323], [3.45, 8.221, 9.007], [4.907, 9.695, 5.347], [0.114, 0.287, 11.074], [9.073, 8.654, 8.203], [0.074, 1.85, 13.616], [3.954, 3.418, 12.76], [1.161, 8.863, 15.264], [4.957, 2.662, 13.813], [4.384, 8.381, 12.736], [2.232, 0.225, 13.584], [6.634, 6.558, 10.667], [10.458, 9.731, 15.886], [3.554, 4.937, 13.273], [0.663, 4.032, 10.161], [6.342, 1.71, 7.594], [2.511, 9.424, 8.417], [1.383, 8.343, 5.908], [0.979, 4.807, 14.26], [2.467, 2.821, 7.355], [5.47, 8.047, 7.287], [5.261, 2.635, 6.778], [7.5, 2.653, 11.242], [9.355, 0.16, 6.544], [1.267, 4.969, 6.558], [10.402, 2.577, 6.469], [9.43, 6.233, 8.944], [3.481, 10.419, 5.759], [10.253, 1.352, 8.718], [1.95, 0.014, 9.433], [5.262, 6.575, 9.648], [2.72, 5.62, 6.238], [5.901, 8.031, 13.237], [9.8, 3.998, 11.026], [5.908, 1.915, 9.223], [5.647, 1.024, 11.861], [1.723, 1.759, 13.803], [7.583, 8.795, 5.959], [6.082, 9.27, 6.424], [5.943, 2.278, 10.818], [5.665, 1.23, 13.503], [9.061, 7.628, 9.441], [2.229, 6.995, 5.474], [10.143, 8.239, 10.479], [9.071, 9.065, 6.615], [2.196, 9.582, 5.189], [3.673, 0.809, 17.086], [1.453, 8.596, 7.513], [3.56, 4.339, 5.571], [7.571, 7.763, 10.181], [3.37, 10.364, 7.399], [1.709, 5.219, 10.579], [4.518, 7.212, 8.296], [3.714, 2.834, 6.258], [10.136, 9.246, 12.892], [8.399, 4.252, 13.179], [0.414, 9.174, 11.488], [8.288, 4.086, 11.581], [1.379, 2.532, 10.369], [0.84, 1.115, 9.864], [6.16, 6.775, 12.219], [3.457, 1.497, 5.328], [0.182, 9.68, 20.785], [3.687, 1.906, 20.993], [7.215, 1.193, 14.056], [1.836, 0.572, 18.839], [6.966, 3.231, 17.07], [7.185, 0.433, 22.374], [5.442, 3.467, 19.156], [7.181, 9.679, 20.786], [3.698, 3.291, 17.19], [4.096, 6.196, 17.843], [0.301, 3.469, 16.978], [5.433, 6.84, 22.804], [7.191, 9.996, 18.646], [3.685, 0.432, 22.372], [7.382, 4.334, 18.652], [5.377, 2.038, 17.49], [2.145, 7.077, 17.463], [1.933, 8.271, 21.269], [8.934, 3.024, 21.289], [8.932, 4.398, 22.758], [1.935, 1.583, 22.809], [8.843, 7.081, 17.479], [5.434, 8.27, 21.269], [0.027, 10.053, 18.729], [1.917, 2.036, 17.226], [5.472, 7.477, 17.165], [6.966, 9.805, 15.242], [3.579, 4.488, 18.751], [3.599, 9.976, 18.597], [7.183, 5.69, 22.384], [3.683, 5.69, 22.383], [5.432, 8.547, 18.926], [8.933, 6.839, 22.804], [5.432, 9.644, 22.736], [2.562, 2.623, 12.695], [1.931, 4.398, 22.758], [5.435, 3.022, 21.29], [1.946, 5.708, 18.945], [8.854, 0.542, 18.733], [7.317, 8.604, 16.95], [0.183, 5.689, 22.382], [7.106, 9.114, 13.22], [3.682, 4.43, 20.804], [0.184, 0.433, 22.372], [0.48, 0.518, 16.726], [9.059, 10.042, 15.101], [1.956, 8.505, 18.984], [0.182, 4.431, 20.803], [5.433, 4.398, 22.758], [7.184, 4.432, 20.803], [5.424, 0.667, 19.019], [0.184, 1.908, 20.994], [8.936, 9.643, 22.737], [1.932, 6.839, 22.802], [2.097, 2.263, 15.257], [3.684, 7.154, 20.987], [0.183, 7.153, 20.986], [8.934, 8.269, 21.269], [6.824, 6.14, 17.746], [9.013, 3.281, 19.21], [1.936, 3.022, 21.289], [8.935, 1.582, 22.811], [7.183, 7.153, 20.986], [7.186, 1.908, 20.995], [2.793, 6.346, 15.587], [8.977, 5.704, 18.892], [0.186, 4.597, 18.647], [5.436, 1.582, 22.811], [1.935, 9.645, 22.738], [1.906, 3.218, 19.104], [8.807, 8.474, 19.187], [3.679, 9.678, 20.784], [2.084, 6.988, 13.255], [9.026, 0.521, 12.93], [6.58, 0.487, 16.802], [8.68, 5.924, 15.744], [3.652, 8.631, 16.914], [5.735, 7.914, 14.94], [2.932, 6.863, 11.332], [0.288, 6.282, 17.243], [1.957, 8.743, 11.42], [5.072, 0.032, 14.423], [3.114, 9.057, 14.461], [9.589, 4.28, 15.062]]}, "structure_after_r2SCAN": {"cell_angstrom": [10.5, 10.5, 28.0], "elements": "Si O O O O Si O Si O O O O O O O O Si O O O O Si Si O Si Si Si Si O O O O O O O O O Si O O O Si Si O O O Si O Si Si Si Si O O Si O O O O O O O Si Si O O Si Si O Si O O O O O O O Hf O O O O O O Hf Hf Hf Hf Hf Hf Hf O O Hf Hf Hf Hf Hf Hf Hf Hf Hf Hf O O O O O Hf O O O Hf O O Hf O O O O O O O O O O O O O Hf O O Hf O O O O O Hf O O O O O O Ce O O O O Ce O O O Ce Ce", "tags": "000001100110010111111111100010001000000110111110011101001001010011111110221112121112121112222121111112212212211121221112221222122211222211122112111111111111", "positions_angstrom": [[9.438, 1.567, 7.325], [3.667, 6.087, 7.484], [10.252, 8.343, 5.704], [7.912, 2.169, 7.477], [0.241, 3.894, 8.606], [2.177, 5.52, 14.073], [9.768, 8.391, 17.021], [0.986, 3.529, 7.232], [6.335, 0.138, 7.239], [7.24, 5.003, 10.672], [4.684, 3.267, 11.278], [3.45, 8.221, 9.007], [4.907, 9.695, 5.347], [-0.012, 0.109, 10.968], [9.073, 8.654, 8.203], [-0.107, 1.594, 13.37], [3.825, 3.262, 12.706], [0.939, 8.603, 15.198], [4.843, 2.532, 13.76], [4.162, 8.331, 12.534], [2.076, -0.008, 13.393], [6.456, 6.392, 10.562], [10.164, 9.382, 15.785], [3.425, 4.789, 13.177], [0.574, 3.926, 10.178], [6.342, 1.71, 7.594], [2.511, 9.424, 8.417], [1.383, 8.343, 5.908], [0.82, 4.68, 14.039], [2.467, 2.821, 7.355], [5.47, 8.047, 7.287], [5.261, 2.635, 6.778], [7.396, 2.541, 11.242], [9.355, 0.16, 6.544], [1.267, 4.969, 6.558], [10.402, 2.577, 6.469], [9.43, 6.233, 8.944], [3.481, 10.419, 5.759], [10.253, 1.352, 8.718], [1.977, 0.013, 9.451], [5.065, 6.38, 9.618], [2.72, 5.62, 6.238], [5.642, 7.924, 13.083], [9.675, 3.916, 10.971], [5.868, 1.86, 9.202], [5.551, 0.899, 11.807], [1.522, 1.512, 13.654], [7.583, 8.795, 5.959], [6.082, 9.27, 6.424], [5.849, 2.174, 10.794], [5.529, 1.09, 13.451], [8.834, 7.574, 9.374], [2.229, 6.995, 5.474], [9.402, 8.276, 10.729], [9.071, 9.065, 6.615], [2.196, 9.582, 5.189], [3.278, 0.429, 16.943], [1.453, 8.596, 7.513], [3.56, 4.339, 5.571], [7.232, 7.57, 9.818], [3.37, 10.364, 7.399], [1.639, 5.074, 10.636], [4.518, 7.212, 8.296], [3.714, 2.834, 6.258], [10.159, 9.166, 12.92], [8.271, 4.172, 13.127], [0.151, 8.996, 11.394], [8.179, 3.978, 11.543], [1.268, 2.439, 10.434], [0.787, 1.021, 9.88], [5.957, 6.661, 12.093], [3.457, 1.497, 5.328], [-0.238, 9.288, 20.673], [3.266, 1.514, 20.882], [7.063, 1.007, 14.029], [1.46, 0.214, 18.751], [6.505, 2.911, 16.978], [6.765, 0.041, 22.262], [5.015, 3.096, 19.056], [6.76, 9.287, 20.675], [3.294, 2.944, 17.094], [3.7, 5.88, 17.832], [-0.067, 3.113, 16.838], [5.012, 6.448, 22.693], [6.805, 9.642, 18.566], [3.264, 0.04, 22.261], [6.959, 3.988, 18.549], [4.964, 1.694, 17.4], [1.739, 6.725, 17.338], [1.513, 7.879, 21.158], [8.513, 2.632, 21.178], [8.511, 4.006, 22.647], [1.514, 1.191, 22.697], [8.45, 6.755, 17.345], [5.013, 7.878, 21.158], [-0.348, 9.68, 18.636], [1.53, 1.683, 17.126], [5.079, 7.123, 17.085], [6.704, 9.552, 15.19], [3.16, 4.14, 18.654], [3.207, 9.621, 18.498], [6.762, 5.298, 22.272], [3.262, 5.298, 22.272], [5.057, 8.169, 18.828], [8.512, 6.447, 22.693], [5.011, 9.252, 22.625], [2.452, 2.44, 12.68], [1.511, 4.006, 22.646], [5.014, 2.63, 21.178], [1.496, 5.346, 18.784], [8.479, 0.163, 18.652], [6.934, 8.282, 16.846], [-0.238, 5.297, 22.271], [6.88, 8.965, 13.107], [3.261, 4.038, 20.693], [-0.236, 0.041, 22.261], [0.104, 0.175, 16.646], [8.776, 9.714, 14.991], [1.542, 8.134, 18.852], [-0.238, 4.039, 20.691], [5.012, 4.006, 22.646], [6.763, 4.04, 20.692], [5.002, 0.294, 18.912], [-0.237, 1.516, 20.882], [8.516, 9.251, 22.626], [1.512, 6.447, 22.691], [1.752, 1.919, 15.16], [3.263, 6.762, 20.876], [-0.238, 6.761, 20.874], [8.513, 7.877, 21.158], [6.443, 5.794, 17.618], [8.588, 2.918, 19.08], [1.515, 2.63, 21.178], [8.514, 1.19, 22.7], [6.762, 6.761, 20.875], [6.765, 1.516, 20.883], [2.585, 6.047, 15.524], [8.601, 5.336, 18.708], [-0.232, 4.185, 18.532], [5.016, 1.191, 22.7], [1.514, 9.253, 22.626], [1.494, 2.849, 18.994], [8.415, 8.106, 19.059], [3.258, 9.286, 20.673], [2.043, 6.9, 13.197], [8.805, 0.272, 12.845], [6.253, 0.185, 16.74], [8.261, 5.824, 15.536], [3.303, 8.294, 16.818], [5.39, 7.758, 14.755], [2.869, 6.724, 11.227], [-0.103, 5.845, 16.965], [1.544, 8.344, 10.987], [4.868, -0.101, 14.331], [2.925, 8.915, 14.44], [9.45, 4.288, 14.993]]}, "run_times": ["melt and quench of 2 cells with the learned potential PET-MAD, 64 runs (156 atoms): 2,606 to 5,207 s each on 4 vCPUs (AMD EPYC, Intel Xeon).", "r²SCAN relaxation, 128 runs (156 atoms): 310 to 4,120 s each on 16 vCPUs (AMD EPYC, Intel Xeon).", "HSE06 single point, 4 runs (156 atoms): 414 to 1,351 s each on 16 vCPUs (AMD EPYC)."]}